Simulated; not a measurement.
{"formula": "MnGe2Te2F2", "space_group": "P-4m2", "property": "band gap", "method": {"name": "HSE06, without phonons or spin–orbit coupling, but for the values that name the coupling", "program": "dft", "known_error": "We have no test on such magnets, and in our tests on 44 magnetic insulators of 3d metals HSE06 missed the measured gap by 0.7 eV on average."}, "notes": ["Whether the gap is direct is judged in the zone of the magnetic cell, which is twice as large as the crystal's primitive cell and folds its bands.", "HSE06 can hold up moments and open a false gap in a compound that is really a metal, as many with one d electron or a mixed valence are.", "That is with the moments along c, and is only an estimate, since a magnet's band edges may be other states in the two methods.", "The remaining notes are on the crystal's structure and ground state.", "r²SCAN can choose the wrong magnetic order, or give one to a crystal that really has none."], "structure": {"cell": {"a": 3.936, "c": 9.434}, "sites": [["Mn", "1a", 0, 0, 0], ["Ge", "2g", 0, 0.5, 0.3561], ["Te", "2g", 0, 0.5, 0.8032], ["F", "1c", 0.5, 0.5, 0.5], ["F", "1d", 0, 0, 0.5]], "relaxed_in": "r²SCAN", "starting_structure": "a calculated one from the Open Quantum Materials Database"}, "values": {"band_gap_eV": 0.67, "gap_type": "indirect", "least_direct_gap_eV": 1.81, "band_gap_with_spin_orbit_eV": 0.66}, "ground_state": {"method": "r²SCAN", "program": "dft", "energy_above_hull_meV_per_atom": 435, "band_gap_eV": 0.33, "band_gap_with_spin_orbit_eV": 0.32, "magnetic_order": "antiferromagnetic"}, "notes_on_the_results": {"notes": ["The gap with spin–orbit coupling is HSE06's, less the 0.01 eV that the coupling takes from the gap in r²SCAN on this structure."]}, "run_times": {"this_property": ["HSE06 single point with band energies (14 atoms, 32 k-points, bands at 4 k-points, spin-polarised): 85 s on 16 vCPUs (AMD EPYC).", "PBEsol+U single point (14 atoms, 9 k-points, spin-polarised): 8 s on 4 vCPUs (AMD EPYC).", "HSE06 single point (14 atoms, 32 k-points, spin-polarised): 1.9 min on 16 vCPUs (AMD EPYC).", "Together these used 54 vCPU-minutes."]}}